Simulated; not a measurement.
{"formula": "Na3RuO4", "space_group": "C2/m", "property": "band gap", "method": {"name": "HSE06, without phonons or spin–orbit coupling", "program": "dft", "known_error": "In our one test on a magnet of a 4d or 5d metal HSE06's gap was about 2 eV wider than the measured one, and in 44 magnetic insulators of 3d metals it missed by 0.7 eV on average."}, "notes": ["Whether the gap is direct is judged in the zone of the magnetic cell, which is twice as large as the crystal's primitive cell and folds its bands.", "Excitations within a partly filled d shell can absorb light far below this gap.", "The remaining notes are on the crystal's structure and ground state.", "r²SCAN can choose the wrong magnetic order, or give one to a crystal that really has none."], "caution": "The crystal's structure or ground state is in some doubt; see the notes after the results.", "values": {"band_gap_eV": 2.61, "gap_type": "indirect", "least_direct_gap_eV": 2.65}, "structure": {"cell": {"a": 10.983, "b": 12.753, "c": 5.664, "beta": 109.78}, "sites": [["Na", "2a", 0, 0, 0], ["Na", "2b", 0, 0.5, 0], ["Na", "4f", 0.25, 0.25, 0.5], ["Na", "4g", 0, 0.242, 0], ["Na", "4h", 0, 0.1242, 0.5], ["Na", "8j", 0.2454, 0.3748, 0.0179], ["Ru", "4h", 0, 0.3724, 0.5], ["Ru", "4i", 0.245, 0, 0.4754], ["O", "4i", 0.155, 0, 0.7027], ["O", "4i", 0.3876, 0, 0.2995], ["O", "8j", 0.1021, 0.2728, 0.7234], ["O", "8j", 0.1216, 0.3887, 0.3117], ["O", "8j", 0.1456, 0.1075, 0.2689]], "relaxed_in": "r²SCAN", "starting_structure": "a calculated one from the Materials Project"}, "ground_state": {"method": "r²SCAN", "program": "dft", "energy_above_hull_meV_per_atom": 0, "band_gap_eV": 1.3, "magnetic_order": "antiferromagnetic"}, "notes_on_the_results": {"notes": ["The remaining notes are on the crystal's structure and ground state.", "The ground state leaves out spin–orbit coupling, which is strong on Ru, and can change or remove the moments, and with them the order and any gap."]}, "run_times": {"this_property": ["HSE06 single point with band energies (64 atoms, 9 k-points, bands at 6 k-points, spin-polarised): 1.9 min on 32 vCPUs (AMD EPYC)."]}}